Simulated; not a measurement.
{"formula": "ZrRh3", "space_group": "Pm-3m", "property": "the elastic constants, and the bulk, shear and Young's moduli", "method": {"name": "small strains, starting from the crystal as relaxed in BLYP", "program": "our DFT code", "run_in": "BLYP", "as_run": ["Our DFT code strained the relaxed crystal, in BLYP."], "in_general": "The cell is strained slightly along each independent direction, its atoms are relaxed, and the elastic constants are read from the stresses, in the ground state's own method and magnetic order. The moduli are Hill's means for a dense polycrystal at 0 K. They say how a perfect crystal gives at first, and nothing of when it yields or breaks. Our DFT code, VASP or ABINIT gives the forces and stresses, and our own scripts fit the constants to them. Outside our DFT code they also relax the atoms, and they correct VASP's stress for its cutoff."}, "notes": ["Our DFT code strained the relaxed crystal, in BLYP."], "structure": {"cell": {"a": 4.02}, "sites": [["Zr", "1a", 0, 0, 0], ["Rh", "3c", 0, 0.5, 0.5]], "relaxed_in": "BLYP", "starting_structure": "a measured one from the Crystallography Open Database"}, "values": {"bulk_modulus_in_GPa": 186, "shear_modulus_in_GPa": 93, "Young's_modulus_in_GPa": 239}, "notes_on_the_results": {"notes": ["Elastic constants in GPa (atoms relaxed under strains of about 2%): C₁₁ = 277, C₁₂ = 140, C₄₄ = 114.", "A polycrystal, by Hill's mean: bulk modulus 186 GPa, shear modulus 92.8 GPa, Young's modulus 239 GPa, Poisson's ratio 0.29."]}, "run_times": {"this_calculation": ["Our DFT code, BLYP relaxation in a fixed cell for the elastic constants, 2 runs (4 atoms, 18×18×18 k-mesh, 1 step): 6 to 7 s each on 16 vCPUs (AMD EPYC)."]}}